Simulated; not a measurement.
{"formula": "Ba2SrO3", "space_group": "Immm", "property": "point defect", "of": {"defect": "Sr on Ba's site"}, "method": {"name": "HSE06 supercell at one k-point, with the atoms held where r²SCAN left them after a search in PBEsol, and corrected for its size", "program": "VASP 6.6.1, with our DFT code for the band gap and the permittivities, and pydefect 0.10.1 for the correction", "known_error": "This sort of defect wasn't checked systematically, but donors' levels deeper than 0.1 eV were 0.3 eV from measured ones on average, and anion vacancies' 0.5 eV; it binds localised holes less deeply than our study in r²SCAN, by up to 2 eV in the widest gaps."}, "notes": ["Charges from +2 to −2 were calculated, in a supercell of 54 atoms whose images lie 11.4 Å apart. There, at one mean-value k-point, away from Γ, VASP relaxed 17 defect structures with PBEsol, and then, with r²SCAN, the best at each charge that the defect held. A relaxation stops, often at its first step in the second functional, once it is predicted to gain under 4 meV more in the first or 8 meV in the second, and that gain is counted. One that runs out of steps may have up to 50 meV left. The size correction (after Kumagai and Oba) uses a static permittivity of 35 to 44 by axis.", "An electron that might trap itself beside it wasn't sought. Only the nearest neighbours are listed, so longer bonds may be left out.", "The remaining notes are on the crystal's structure and ground state.", "The gap in r²SCAN is typically 20 to 30% too narrow, by our tests."], "caution": "Some of these results are doubtful; see the notes after them.", "structure": {"cell": {"a": 3.813, "b": 5.417, "c": 11.556}, "sites": [["Ba", "4i", 0, 0, 0.3346], ["Sr", "2a", 0, 0, 0], ["O", "2d", 0.5, 0, 0.5], ["O", "4j", 0.5, 0, 0.154]], "relaxed_in": "r²SCAN", "starting_structure": "a calculated one from the Alexandria database"}, "values": {"host_band_gap_eV": 3.54, "stable_charges": [0], "transition_levels": []}, "ground_state": {"method": "r²SCAN", "program": "our DFT code", "energy_above_hull_meV_per_atom": 21, "magnetic_order": "none"}, "notes_on_the_results": {"notes": ["VASP then ran HSE06 on two of the defect's structures and on the perfect cell, with the atoms held. Those are the states that were stable in r²SCAN or might become so, and the hybrid hasn't tested any other charge. The valence-band top is the perfect cell's highest level, moved by r²SCAN's step from its k-point to the true top, and the gap of 3.5 eV is HSE06's by our DFT code.", "The defect is neutral at every Fermi level, with no level found in the gap. No positive state was found to be stable in the gap (though the crossing (+1/0) lies only 0.22 eV inside the valence band). No negative state was found to be stable in the gap.", "Counting from the valence-band top, the study from r²SCAN's energies, in the same gap, has (+1/0) at 0.11 eV. That study's energy at a charge of +1 isn't plain r²SCAN's, whose self-interaction tends to spread a carrier. The trapped hole's energy is taken from its orbital, as calculated in the same structure without that carrier.", "At a charge of 0, it has 6 O at 2.58 to 2.77 Å, where Ba had 6 O at 2.70 to 2.83 Å.", "HSE06 often makes so wide a gap too narrow, by a few tenths of an eV or, in the widest, by over 2 eV, so levels may lie further from one edge or both than is given, and one just inside the true gap may be missed.", "Another form of this crystal is 2 meV per atom lower, so this one may be unstable to a distortion that this supercell can't hold."]}, "run_times": {"this_property": ["Our DFT code, r²SCAN single point (6 atoms, 72 k-points): 7 s on 4 vCPUs (AMD EPYC).", "Our DFT code, HSE06 single point (6 atoms, 72 k-points): 13 s on 16 vCPUs (AMD EPYC).", "Our DFT code, r²SCAN single point with band energies (6 atoms, 144 k-points, bands at 4 k-points): 7 s on 4 vCPUs (AMD EPYC).", "Our DFT code, r²SCAN DFPT Γ-point phonons, permittivity and Born charges with their ground state (6 atoms, 128 k-points, further k-points of its own for the field's response): 13 s on 16 vCPUs (AMD EPYC).", "pydefect, finite-size charge corrections, 18 runs: 2 s each on 4 vCPUs, summing to 36 s.", "Its runs, timed or not, include those on the perfect crystal, and the semilocal search for the defect's structures."]}}